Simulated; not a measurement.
{"formula": "Ca3Fe4Ge4", "space_group": "I-43m", "property": "electric field gradients and quadrupole couplings", "method": {"name": "r²SCAN", "program": "dft", "known_error": "In our tests on 74 crystals, none a known magnet or with a U, 83 quadrupole couplings lay typically 10% from the measured ones, but small ones can be far off, and in four salts with nearly degenerate d orbitals Fe's Mössbauer splittings were mostly 1.6 to 3 times too large."}, "notes": ["The gradients are for atoms at rest. Vzz is the tensor's principal value of largest size. A coupling is the size of eQVzz/h, for the isotope's tabulated quadrupole moment Q (Stone, IAEA, INDC(NDS)-0833, 2021).", "The gradients are those of the magnetic state, whose order, uneven filling of the orbitals or slight distortion can give a site a gradient or an asymmetry that the structure's symmetry forbids. Where it makes a site's atoms differ, the largest is given. An NQR line leaves out the hyperfine field of that order, which would split it.", "The remaining notes are on the crystal's structure and ground state.", "r²SCAN puts the magnetic metals Cr, Fe and Co too low in energy beside many of their compounds, so one that has been made can seem unstable, most of all where that element is among its competing phases.", "r²SCAN can give a metal moments that are too large, or that the real one lacks, and can choose the wrong order."], "caution": "Some of these results are doubtful; see the notes after them.", "values": {"sites": {"Ca": {"Vzz_1e21_V_per_m2": -4.89, "asymmetry": 0.0, "Vzz_axis": "along ⟨100⟩", "isotope": "43Ca", "quadrupole_coupling_size_MHz": 4.82, "highest_NQR_line_MHz": 1.03}, "Fe": {"Vzz_1e21_V_per_m2": -4.78, "asymmetry": 0.0}, "Ge": {"Vzz_1e21_V_per_m2": -11.1, "asymmetry": 0.0, "isotope": "73Ge", "quadrupole_coupling_size_MHz": 52.4, "highest_NQR_line_MHz": 8.73}}}, "structure": {"cell": {"a": 7.477}, "sites": [["Ca", "6b", 0, 0.5, 0.5], ["Fe", "8c", 0.119, 0.119, 0.119], ["Ge", "8c", 0.3033, 0.3033, 0.3033]], "relaxed_in": "r²SCAN", "starting_structure": "a calculated one from the Alexandria database"}, "ground_state": {"method": "r²SCAN", "program": "dft", "energy_above_hull_meV_per_atom": 99, "magnetic_order": "antiferromagnetic", "kind_of_order_is_decided_in_this_method": false}, "notes_on_the_results": {"notes": ["Among the atoms of Ca, Vzz lies along 3 different directions.", "At Fe and Ge, a coarser mesh of k-points may change the gradient by up to a quarter, or by 0.04 × 10²¹ V/m² where it is small.", "The remaining notes are on the crystal's structure and ground state.", "The magnetic order is undecided, since the lowest states are too close to rank with confidence."]}, "run_times": {"this_property": ["r²SCAN single point with electric field gradients, 2 runs (22 atoms, spin-polarised): 36 s (256 k-points) and 64 s (500 k-points) on 16 vCPUs (AMD EPYC)."]}}